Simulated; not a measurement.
{"formula": "TlBiF4", "space_group": "P2_1/m", "property": "effective masses", "method": {"name": "r²SCAN without spin–orbit coupling or phonons, as the bare bands' conductivity masses, averaged over each edge's carriers at 300 K", "program": "The DFT code and BoltzTraP2 26.3.1", "known_error": "Our tests don't cover masses that fail their checks, or that are from a gap under 0.1 eV."}, "notes": ["Carrier masses, by BoltzTraP2 on the DFT code's bands in r²SCAN without spin–orbit coupling, whose gap is 4.21 eV. They are averaged over the carriers in all of a band edge's valleys at 300 K, with one relaxation time. Below, k is in the reciprocal axes of the conventional cell. The figures in these notes are only a guide, and aren't given as values.", "Values are capped at 50 mₑ. A heavier mass is only rough, and the interpolation's noise can make it far too light.", "The remaining notes are on the crystal's structure and ground state.", "Without spin–orbit coupling, the gap in r²SCAN of a compound of Pb, Bi or Po can be far wider than the real one, as it is in PbTe and Bi₂Te₃.", "With spin–orbit coupling a gap in r²SCAN is usually too narrow, so it needn't be nearer the real one than the gap without."], "caution": "Some of these results are doubtful; see the notes after them.", "structure": {"cell": {"a": 6.321, "b": 3.726, "c": 8.386, "beta": 97.01}, "sites": [["Tl", "2e", 0.2464, 0.25, 0.1037], ["Bi", "2e", 0.2608, 0.25, 0.6112], ["F", "2e", 0.4714, 0.25, 0.8502], ["F", "2e", 0.4804, 0.25, 0.3872], ["F", "2e", 0.8448, 0.25, 0.2485], ["F", "2e", 0.8786, 0.25, 0.5767]], "relaxed_in": "r²SCAN", "starting_structure": "a calculated one from the Materials Project"}, "values": {"electron_mass_mₑ": null, "hole_mass_mₑ": null}, "ground_state": {"method": "r²SCAN", "program": "dft", "energy_above_hull_meV_per_atom": 0, "magnetic_order": "none"}, "notes_on_the_results": {"notes": ["Electrons, whose edge lies at a point near k = (0.5, 0.48, −0.06): 0.26 mₑ along b, 4.18 at 12° from [10−1] and 4.71 at 4° from [101], with a harmonic mean of 0.71. Their density-of-states mass, with all bands and valleys, is 3.20 mₑ. At the edge's own wavevector, the next band lies 0.08 eV higher. Among the states within 0.1 eV of the edge, that vertical distance falls to zero.", "Holes, whose edge lies at a point near k = (0, 0.33, 0.44): 1.36 mₑ along b, 1.46 along a and 58 normal to the ab plane, with a harmonic mean of 2.09. Their density-of-states mass, with all bands and valleys, is 5.07 mₑ. At the edge's own wavevector, the next band lies 0.64 eV lower. Among the states within 0.1 eV of the edge, that vertical distance falls to about 0.45 eV.", "These masses aren't settled, since they fail our usual checks: the electrons' interpolated slopes are too far from the calculated ones."]}, "run_times": {"this_property": ["r²SCAN single point with band energies, 3 runs (12 atoms, 48 k-points): from 5 s (bands at 2 k-points) to 13 s (bands at 77 k-points) on 4 vCPUs, summing to 29 s.", "r²SCAN single point with band energies, 7 runs (12 atoms, 48 k-points): from 7 s (bands at 204 k-points) to 18 s (bands at 752 k-points) on 16 vCPUs (AMD EPYC), summing to 77 s.", "BoltzTraP2, band interpolation and Boltzmann transport (12 atoms, 4 bands, 610 irreducible k-points): 25 s on 4 vCPUs (Intel Xeon).", "Together these used 24 vCPU-minutes."]}}